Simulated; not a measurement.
{"formula": "EuVSi2O7", "space_group": "C2", "property": "Mössbauer parameters", "of": {"nucleus": "151Eu"}, "method": {"name": "r²SCAN", "program": "dft", "known_error": "In our tests its isomer shifts missed 26 measured ones by 1.3 mm/s on average, of a range of 14."}, "notes": ["The parameters are for atoms at rest. Velocities are for the γ ray of 21.54 keV. They are calculated without the U, on the structure and in the magnetic order that r²SCAN+U gave. The coupling is eQVzz, for the ground level's tabulated quadrupole moment Q of +903 mb (Stone, IAEA, INDC(NDS)-0833, 2021).", "The isomer shift is against EuF₃, from the density at the nucleus by a straight line that is fitted to the measured shifts of 26 sites. It spreads the shifts of Eu(II) about half as widely again as they are measured. For Eu(III) it has held only in oxides and a fluoride. Beside Cl and Br, r²SCAN left that ion partly divalent, and its shift 4 mm/s too low. We haven't compared this nucleus's calculated couplings with measured ones.", "Spin–orbit coupling is left out, which can move the gradients at and beside Eu. In our tests it moved some heavy elements' by next to nothing, and Bi's in Bi₂Se₃ by over half.", "The gradients are those of the magnetic state, whose order, uneven filling of the orbitals or slight distortion can give a site a gradient or an asymmetry that the structure's symmetry forbids.", "In a metal, Eu that is really trivalent or of intermediate valence can come out too nearly divalent, with a shift that is several mm/s too low.", "The remaining notes are on the crystal's structure and ground state.", "r²SCAN can make the volume of a compound of divalent Eu 5% too small. It also binds trivalent Eu too weakly, by about 0.6 eV for each Eu atom beyond its usual error, in our test against measurement.", "r²SCAN+U can choose the wrong magnetic order, or give one to a crystal that really has none."], "caution": "The crystal's structure or ground state is in some doubt; see the notes after the results.", "values": {"sites": {"Eu": {"isomer_shift_mm_per_s": -3.6, "quadrupole_coupling_mm_per_s": null}}}, "structure": {"cell": {"a": 6.723, "b": 8.426, "c": 4.617, "beta": 99.4}, "sites": [["Eu", "2a", 0, 0, 0], ["V", "2a", 0, 0.6006, 0], ["Si", "4c", 0.2175, 0.2765, 0.4243], ["O", "2b", 0, 0.2062, 0.5], ["O", "4c", 0.1279, 0.7843, 0.2706], ["O", "4c", 0.1866, 0.4398, 0.2384], ["O", "4c", 0.2168, 0.6345, 0.7825]], "relaxed_in": "r²SCAN+U (U = 1 eV on V)", "starting_structure": "a calculated one from the Alexandria database"}, "ground_state": {"method": "r²SCAN+U", "program": "dft", "energy_above_hull_meV_per_atom": 63, "magnetic_order": "ferromagnetic", "kind_of_order_is_decided_in_this_method": false}, "notes_on_the_results": {"notes": ["At Eu the calculation gives a quadrupole coupling eQVzz of −31.84 mm/s, from Vzz = −25.3 at 60° to its shortest bond (to O) and η = 0.85, with Vzz in 10²¹ V/m².", "No quadrupole coupling is given as a value, since the f shell isn't half full, and this calculation can't be relied on for which of its orbitals are filled.", "No hyperfine field is given, since in our tests at Eu and Gd its contact part was 3 to 8 times the whole measured field.", "The remaining notes are on the crystal's structure and ground state.", "Its Eu has a moment of about 6 μB, which marks it as trivalent, or nearly so. The real trivalent ion has no moment in its ground state, since its orbital moment, which is left out here, cancels its spin. r²SCAN+U also puts its one empty majority-spin 4f level at or just above the Fermi level, which closes any real gap or makes it far too narrow.", "The magnetic order is undecided, since the lowest states are too close to rank with confidence.", "The electrons with a U may settle in several states, and this is the lowest that a search found in this cell.", "r²SCAN puts europium's filled 4f states too high, which often closes a gap, and then makes its magnetic order unreliable. In that functional the crystal's electrons nearly fill whole bands, so the real one may well be a semiconductor."]}, "run_times": {"this_property": ["r²SCAN single point (11 atoms, 75 k-points, spin-polarised): 1.9 min on 4 vCPUs (Intel Xeon).", "r²SCAN single point (11 atoms, 768 k-points, spin-polarised): 3.3 min on 16 vCPUs (Intel Xeon).", "r²SCAN single point with electric field gradients, 2 runs (11 atoms, spin-polarised): 2.3 min (768 k-points) and 4.8 min (1,536 k-points) on 16 vCPUs (Intel Xeon).", "Together these used 2.9 vCPU-hours."]}}